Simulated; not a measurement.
{"material": "Pnma FeB(110) on Pnnm CuSe₂(101)", "family": "joints between two conductors", "design": {"substrate": "CuSe2", "film": "FeB", "fit": 1}, "method": "One abrupt interface between two stoichiometric slabs in vacuum, at 0 K, with the film strained to the substrate. Indices are on the axes of each space group's standard setting. Each crystal was relaxed beforehand in r²SCAN+rVV10 in VASP. The learned potential PET-MAD ranked its faces and endings, and with D3 chose the arrangement, and but for magnetic metals and some other magnets set the film's thinning and inner displacements and each slab's far face, which DFT holds as they are. r²SCAN+rVV10 in our DFT code (PAW, 480 eV, dipole correction) relaxed up to 6 Å on each side of the interface, and the same atoms of each slab alone, for up to three pairs of endings. The values are those of the pair with the highest work of separation less the cost of its two cuts, which is the potential's less what the bare slabs gain in DFT.", "check_against_measurements": {"summary": "The works were compared with published values for 30 pairs. The 6 pairs of solid elements, whose values rest on estimated surface energies, were 0.27 J/m² off (root mean square), but the 24 of a metal on a carbide, nitride or boride, mostly measured as liquid drops and then raised by 28% (the median by which the solid metals' calculated surface energies exceed their liquids' measured surface tensions), were 1.3 J/m² too high on average, and their differences hardly beat predicting none (1.15 against 1.26 J/m²). The work functions of 41 faces, nearly all of elements, were 0.31 eV off, and 0.11 eV too low on average. Works between other compounds, and the distance, are unchecked. About a fifth of the library was added after this comparison: most of its magnets, ordered alloys and semimetals, every crystal of over 24 atoms, and those with Pr, Nd or a noble gas.", "properties": {"work of separation": {"bar": "missed, with an error in a change of 1.18 J/m², against a bar of 0.45 and 1.44 for predicting no change", "least_change_taken_as_resolved": "1.45 J/m²"}, "contact potential": {"bar": "missed, with an error in a change of 0.41 eV, against a bar of 0.30 and 0.82 for predicting no change", "least_change_taken_as_resolved": "0.45 eV"}}}, "warnings": ["r²SCAN often makes a magnetic metal's moments too large, as it may FeB's.", "Nothing tests how far the two crystals would react in time, or whether this interface could be grown. Other faces, endings or oxygen contents can give very different values."], "caution": "Some of these results are doubtful; see the notes after them.", "substrate": {"formula": "CuSe2", "space_group": "Pnnm", "lattice_lengths_A": [5.006, 6.195, 3.737], "face": "(101)", "cells_in_the_ending": 1, "outer_planes_before_relaxing": "Se₂, Cu₂ at 0.6 Å, Se₂ at 1.1 Å, Se₂ at 3.0 Å", "on_the_relaxed_bare_face": "each element's outermost atom lies at a depth of 0.0 Å for Se and 0.8 Å for Cu", "bare_work_function_eV": 5.21}, "film": {"formula": "FeB", "space_group": "Pnma", "lattice_lengths_A": [5.477, 2.916, 4.067], "face": "(110)", "cells_in_the_ending": 1, "outer_planes_before_relaxing": "Fe, B₂ at 0.5 Å, Fe at 0.9 Å, Fe at 1.3 Å", "on_the_relaxed_bare_face": "each element's outermost atom lies at a depth of 0.0 Å for Fe and 0.2 Å for B", "note": "The lattice lengths are the unstrained crystal's, and the bare levels the strained film's.", "bare_work_function_eV": 4.85}, "fit": "3 cells of FeB(110) on 2 of CuSe₂(101), with [1-10] along [10-1], in 77.4 Å² and 156 atoms; the film is strained by +1.5% and +0.7% in the plane and −1.2% along its normal", "values": {"work_of_separation_J_per_m2": 1.62, "shortest_distance_across_A": 1.97, "contact_potential_eV": -0.36}, "standard_errors": {}, "definitions": {"work_of_separation_J_per_m2": "The energy to part the interface into two relaxed slabs, with the film still strained.", "shortest_distance_across_A": "The shortest distance between an atom of the substrate and one of the film.", "contact_potential_eV": "The film's work function less the substrate's, on the bare faces that join."}, "search": ["the learned potential PET-MAD, with D3's dispersion, relaxed 32 placings of 2 pairs of endings, and has a work of separation of 2.66 J/m² for this one", "CuSe₂ ends, before relaxing and in one cell of its face, in Se₂, Cu₂ at 0.6 Å, Se₂ at 1.1 Å, Se₂ at 3.0 Å", "FeB ends, before relaxing and in one cell of its face, in Fe, B₂ at 0.5 Å, Fe at 0.9 Å, Fe at 1.3 Å", "the potential has no spin, and was given Cr in place of Fe", "in the search, magnetic FeB kept its bulk's structure throughout"], "other_endings": ["in the same DFT with FeB ending in B, Fe at 0.4 Å, Fe at 0.7 Å, B₂ at 1.2 Å (the cut goes through a plane of B₂, and leaves it partly filled, with B), which ranks 0.20 J/m² behind: contact potential −0.28 eV and work of separation 1.65 J/m², with a bare work function of 4.94 eV for FeB and B–Se nearest across (its joined cell's furthest atom, of Se, moved 2.16 Å; less sure, for a rearranged joined cell and the start of a reaction or of mixing)"], "bonding": "shortest distance across 1.97 Å (B–Se, the film's atom first); contacts within 1.17 times their covalent radii and 0.7 Å of both atoms' shortest: B–Se 3.9 per nm² at 1.97–2.04 Å, B–Cu 3.9 per nm² at 2.06–2.30 Å, Fe–Se 12.9 per nm² at 2.35–2.66 Å, Fe–Cu 3.9 per nm² at 2.65–2.79 Å", "magnetism": ["bulk FeB is ferromagnetic, with 2.2 µB on Fe and 2.0 µB for each formula unit, which came lowest from 10 collinear starts in VASP's r²SCAN before it was relaxed, by 5 meV for each magnetic atom; longer and non-collinear orders weren't tried, and the real crystal's may differ", "in our DFT code's spheres, which differ from VASP's, its magnetic atoms nearest the interface have 2.0 to 2.5 µB on Fe, against 2.2 to 2.5 µB on Fe at the bare face; inside the slab they have 2.1 to 2.2 µB on Fe", "with spins started as in the bulk, the joined cell has 117.0 µB, and its parts 118.8"], "moments_of_the_structures_atoms_bohr_magnetons": [0.0, 0.0, 0.0, -0.0, -0.0, -0.0, -0.0, -0.0, -0.0, -0.0, -0.0, -0.0, -0.0, -0.0, -0.01, 0.01, 0.0, 0.01, -0.0, -0.03, -0.04, 0.02, 0.0, 0.03, 0.0, -0.0, -0.0, 0.0, 0.0, 0.0, 0.0, -0.0, -0.0, 0.0, -0.01, -0.0, -0.0, -0.01, 0.0, -0.03, -0.01, -0.01, 0.01, 0.04, 0.03, 0.02, 0.0, 0.01, 2.79, -0.12, -0.15, 2.31, 2.39, -0.05, -0.06, 2.23, 2.21, -0.07, -0.05, 2.12, 2.16, -0.05, -0.05, 2.17, 2.14, -0.05, -0.05, 2.21, 2.18, -0.05, -0.05, 2.18, 2.11, -0.05, -0.06, 2.36, 2.33, -0.05, -0.05, 2.1, 2.07, -0.07, -0.07, 2.27, 2.79, -0.12, -0.15, 2.31, 2.4, -0.05, -0.06, 2.24, 2.21, -0.06, -0.05, 2.12, 2.15, -0.05, -0.05, 2.16, 2.16, -0.05, -0.05, 2.16, 2.15, -0.05, -0.05, 2.18, 2.25, -0.05, -0.05, 2.16, 2.2, -0.06, -0.04, 2.31, 2.36, -0.12, -0.06, 2.47, 2.79, -0.12, -0.15, 2.3, 2.4, -0.05, -0.06, 2.23, 2.2, -0.07, -0.05, 2.11, 2.16, -0.05, -0.05, 2.14, 2.17, -0.05, -0.05, 2.16, 2.11, -0.05, -0.06, 2.13, 2.2, -0.05, -0.05, 2.17, 2.23, -0.05, -0.05, 2.29, 2.01, -0.1, -0.15, 2.17], "structure": {"cell_A": [[0.0, 6.247, 0.0], [-12.391, 0.0, 0.0], [0.0, 0.0, 36.0]], "symbols": "Se Se Cu Cu Se Se Se Se Cu Cu Se Se Se Se Cu Cu Se Se Se Se Cu Cu Se Se Se Se Cu Cu Se Se Se Se Cu Cu Se Se Se Se Cu Cu Se Se Se Se Cu Cu Se Se Fe B B Fe Fe B B Fe Fe B B Fe Fe B B Fe Fe B B Fe Fe B B Fe Fe B B Fe Fe B B Fe Fe B B Fe Fe B B Fe Fe B B Fe Fe B B Fe Fe B B Fe Fe B B Fe Fe B B Fe Fe B B Fe Fe B B Fe Fe B B Fe Fe B B Fe Fe B B Fe Fe B B Fe Fe B B Fe Fe B B Fe Fe B B Fe Fe B B Fe Fe B B Fe Fe B B Fe", "substrate_atoms": 48, "positions_from_the_learned_potential_A": [[-3.84, 5.9, 6.52], [-5.45, 2.77, 6.52], [-6.07, 0.47, 7.29], [-3.22, 3.6, 7.3], [-2.35, 1.19, 7.53], [-0.75, 4.31, 7.52], [-3.85, 3.69, 9.66], [-5.45, 0.56, 9.66], [-6.24, 4.45, 10.06], [-3.05, 1.33, 10.06], [-2.37, 5.2, 10.68], [-0.73, 2.07, 10.68], [-3.75, 1.47, 12.64], [-5.45, 4.51, 12.64], [-6.12, 2.06, 13.03], [-3.12, 5.33, 13.26], [-2.31, 3.0, 13.73], [-0.64, 0.03, 13.88], [-3.93, 5.4, 15.76], [-5.13, 1.53, 16.13], [-6.27, 5.62, 16.2], [-3.22, 5.67, 18.01], [-2.19, 2.36, 17.04], [-0.75, 5.37, 17.43], [-10.04, 5.9, 6.52], [-11.65, 2.77, 6.52], [-12.27, 0.47, 7.29], [-9.42, 3.6, 7.3], [-8.55, 1.19, 7.53], [-6.94, 4.31, 7.52], [-10.04, 3.69, 9.66], [-11.64, 0.56, 9.66], [-0.05, 4.45, 10.06], [-9.25, 1.33, 10.06], [-8.56, 5.2, 10.68], [-6.92, 2.07, 10.68], [-10.05, 1.52, 12.59], [-11.63, 4.63, 12.82], [-0.04, 2.27, 13.03], [-9.24, 5.39, 13.09], [-8.42, 2.91, 13.57], [-6.89, 6.02, 13.72], [-9.85, 5.52, 15.52], [-10.66, 2.33, 16.98], [-11.84, 0.43, 15.94], [-8.9, 3.32, 15.81], [-8.32, 6.13, 17.36], [-6.8, 3.27, 16.9], [-10.49, 2.64, 29.48], [-0.15, 3.34, 29.12], [-10.47, 0.56, 28.94], [-0.16, 1.26, 28.57], [-11.57, 5.08, 28.21], [-1.26, 5.77, 27.85], [-11.59, 3.0, 27.66], [-1.25, 3.7, 27.3], [-10.49, 1.26, 26.94], [-0.15, 1.96, 26.57], [-10.47, 5.43, 26.39], [-0.16, 6.13, 26.03], [-11.57, 3.7, 25.67], [-1.26, 4.4, 25.3], [-11.59, 1.62, 25.12], [-1.25, 2.32, 24.76], [-10.49, 6.13, 24.4], [-0.15, 0.58, 24.03], [-10.47, 4.05, 23.85], [-0.16, 4.75, 23.49], [-11.57, 2.32, 23.13], [-1.26, 3.02, 22.76], [-11.59, 0.24, 22.58], [-1.25, 0.94, 22.22], [-10.49, 4.75, 21.85], [-0.15, 5.45, 21.49], [-10.47, 2.67, 21.31], [-0.16, 3.37, 20.94], [-11.57, 0.94, 20.58], [-1.26, 1.64, 20.22], [-11.59, 5.11, 20.04], [-1.25, 5.8, 19.67], [-10.49, 3.37, 19.31], [-0.15, 4.07, 18.95], [-10.47, 1.29, 18.77], [-0.16, 1.99, 18.4], [-2.23, 2.64, 29.48], [-4.28, 3.34, 29.12], [-2.21, 0.56, 28.94], [-4.29, 1.26, 28.57], [-3.31, 5.08, 28.21], [-5.4, 5.77, 27.85], [-3.33, 3.0, 27.66], [-5.38, 3.7, 27.3], [-2.23, 1.26, 26.94], [-4.28, 1.96, 26.57], [-2.21, 5.43, 26.39], [-4.29, 6.13, 26.03], [-3.31, 3.7, 25.67], [-5.4, 4.4, 25.3], [-3.33, 1.62, 25.12], [-5.38, 2.32, 24.76], [-2.23, 6.13, 24.4], [-4.28, 0.58, 24.03], [-2.21, 4.05, 23.85], [-4.29, 4.75, 23.49], [-3.31, 2.32, 23.13], [-5.4, 3.02, 22.76], [-3.33, 0.24, 22.58], [-5.38, 0.94, 22.22], [-2.23, 4.75, 21.85], [-4.28, 5.45, 21.49], [-2.21, 2.67, 21.31], [-4.29, 3.37, 20.94], [-3.31, 0.94, 20.58], [-5.4, 1.64, 20.22], [-3.33, 5.11, 20.04], [-5.38, 5.8, 19.67], [-2.23, 3.37, 19.31], [-4.28, 4.07, 18.95], [-2.21, 1.29, 18.77], [-4.29, 1.99, 18.4], [-6.36, 2.64, 29.48], [-8.41, 3.34, 29.12], [-6.34, 0.56, 28.94], [-8.42, 1.26, 28.57], [-7.44, 5.08, 28.21], [-9.53, 5.77, 27.85], [-7.46, 3.0, 27.66], [-9.51, 3.7, 27.3], [-6.36, 1.26, 26.94], [-8.41, 1.96, 26.57], [-6.34, 5.43, 26.39], [-8.42, 6.13, 26.03], [-7.44, 3.7, 25.67], [-9.53, 4.4, 25.3], [-7.46, 1.62, 25.12], [-9.51, 2.32, 24.76], [-6.36, 6.13, 24.4], [-8.41, 0.58, 24.03], [-6.34, 4.05, 23.85], [-8.42, 4.75, 23.49], [-7.44, 2.32, 23.13], [-9.53, 3.02, 22.76], [-7.46, 0.24, 22.58], [-9.51, 0.94, 22.22], [-6.36, 4.75, 21.85], [-8.41, 5.45, 21.49], [-6.34, 2.67, 21.31], [-8.42, 3.37, 20.94], [-7.44, 0.94, 20.58], [-9.53, 1.64, 20.22], [-7.46, 5.11, 20.04], [-9.51, 5.8, 19.67], [-6.36, 3.37, 19.31], [-8.41, 4.07, 18.95], [-6.34, 1.29, 18.77], [-8.42, 1.99, 18.4]], "relaxed_positions_A": [[-3.84, 5.9, 6.52], [-5.45, 2.77, 6.52], [-6.07, 0.47, 7.29], [-3.22, 3.6, 7.3], [-2.35, 1.19, 7.53], [-0.75, 4.31, 7.52], [-3.85, 3.69, 9.66], [-5.45, 0.56, 9.66], [-6.24, 4.45, 10.06], [-3.05, 1.33, 10.06], [-2.37, 5.2, 10.68], [-0.73, 2.07, 10.68], [-3.75, 1.46, 12.63], [-5.45, 4.5, 12.61], [-6.13, 2.09, 13.05], [-3.1, 5.31, 13.23], [-2.32, 2.99, 13.71], [-0.69, -0.03, 13.8], [-3.95, 5.46, 15.76], [-5.12, 1.47, 16.09], [-6.35, 5.63, 16.05], [-3.23, 5.59, 18.01], [-2.19, 2.24, 17.09], [-0.84, 5.14, 17.33], [-10.04, 5.9, 6.52], [-11.65, 2.77, 6.52], [-12.27, 0.47, 7.29], [-9.42, 3.6, 7.3], [-8.55, 1.19, 7.53], [-6.94, 4.31, 7.52], [-10.04, 3.69, 9.66], [-11.64, 0.56, 9.66], [-0.05, 4.45, 10.06], [-9.25, 1.33, 10.06], [-8.56, 5.2, 10.68], [-6.92, 2.07, 10.68], [-10.04, 1.49, 12.58], [-11.65, 4.57, 12.79], [-0.04, 2.22, 13.04], [-9.26, 5.31, 13.09], [-8.48, 2.89, 13.65], [-6.9, 6.04, 13.64], [-9.86, 5.44, 15.51], [-10.91, 2.1, 16.87], [-11.95, 0.22, 15.85], [-9.03, 3.23, 15.96], [-8.31, 6.22, 17.25], [-6.82, 3.36, 16.83], [-10.48, 2.65, 29.51], [-0.13, 3.35, 29.15], [-10.46, 0.57, 28.96], [-0.15, 1.27, 28.6], [-11.56, 5.08, 28.24], [-1.25, 5.78, 27.87], [-11.58, 3.0, 27.69], [-1.23, 3.7, 27.33], [-10.48, 1.27, 26.97], [-0.13, 1.97, 26.6], [-10.46, 5.44, 26.42], [-0.15, 6.13, 26.06], [-11.56, 3.7, 25.7], [-1.25, 4.4, 25.33], [-11.58, 1.62, 25.15], [-1.23, 2.32, 24.79], [-10.48, 6.14, 24.43], [-0.13, 0.59, 24.06], [-10.46, 4.06, 23.88], [-0.15, 4.75, 23.52], [-11.55, 2.33, 23.14], [-1.26, 3.02, 22.78], [-11.57, 0.24, 22.59], [-1.21, 0.94, 22.22], [-10.48, 4.75, 21.88], [-0.1, 5.47, 21.47], [-10.42, 2.68, 21.32], [-0.14, 3.38, 20.96], [-11.53, 0.98, 20.54], [-1.27, 1.64, 20.22], [-11.52, 5.17, 19.99], [-1.21, 5.84, 19.7], [-10.45, 3.46, 19.4], [-0.03, 4.2, 18.89], [-10.45, 1.42, 18.74], [-0.18, 2.13, 18.55], [-2.22, 2.65, 29.51], [-4.26, 3.35, 29.15], [-2.2, 0.57, 28.96], [-4.28, 1.27, 28.6], [-3.3, 5.08, 28.24], [-5.38, 5.78, 27.87], [-3.32, 3.0, 27.69], [-5.36, 3.7, 27.33], [-2.22, 1.27, 26.97], [-4.26, 1.97, 26.6], [-2.2, 5.44, 26.42], [-4.28, 6.13, 26.06], [-3.3, 3.7, 25.7], [-5.38, 4.4, 25.33], [-3.32, 1.62, 25.15], [-5.36, 2.32, 24.79], [-2.22, 6.14, 24.43], [-4.26, 0.59, 24.06], [-2.2, 4.06, 23.88], [-4.28, 4.75, 23.52], [-3.28, 2.31, 23.16], [-5.38, 3.03, 22.79], [-3.32, 0.24, 22.6], [-5.36, 0.95, 22.23], [-2.22, 4.76, 21.87], [-4.26, 5.46, 21.49], [-2.19, 2.67, 21.33], [-4.28, 3.36, 20.99], [-3.3, 0.94, 20.57], [-5.37, 1.66, 20.22], [-3.36, 5.11, 20.02], [-5.42, 5.84, 19.72], [-2.3, 3.37, 19.35], [-4.38, 4.08, 19.0], [-2.2, 1.24, 18.79], [-4.35, 2.01, 18.43], [-6.35, 2.65, 29.51], [-8.39, 3.35, 29.15], [-6.33, 0.57, 28.96], [-8.41, 1.27, 28.6], [-7.43, 5.08, 28.24], [-9.51, 5.78, 27.87], [-7.45, 3.0, 27.69], [-9.49, 3.7, 27.33], [-6.35, 1.27, 26.97], [-8.39, 1.97, 26.6], [-6.33, 5.44, 26.42], [-8.41, 6.13, 26.06], [-7.43, 3.7, 25.7], [-9.51, 4.4, 25.33], [-7.45, 1.62, 25.15], [-9.49, 2.32, 24.79], [-6.35, 6.14, 24.43], [-8.39, 0.59, 24.06], [-6.33, 4.06, 23.88], [-8.41, 4.75, 23.52], [-7.41, 2.31, 23.17], [-9.5, 3.02, 22.79], [-7.46, 0.24, 22.59], [-9.48, 0.95, 22.21], [-6.36, 4.76, 21.86], [-8.39, 5.47, 21.45], [-6.31, 2.69, 21.32], [-8.37, 3.36, 21.01], [-7.41, 0.97, 20.59], [-9.48, 1.69, 20.16], [-7.45, 5.14, 19.98], [-9.48, 5.89, 19.62], [-6.35, 3.42, 19.3], [-8.45, 4.11, 19.02], [-6.35, 1.34, 18.82], [-8.31, 2.13, 18.42]], "largest_force_eV_per_A": 0.062}, "notes_on_the_results": {"warnings": ["The joined cell has rearranged, moving an atom of Cu in CuSe₂ by 3.1 Å, and another search could end elsewhere.", "The crystals have begun to react or mix, and the values include that. These atoms have lost at least half of their shortest bonds to their own crystal, and are bonded to the other: 2 Se of CuSe₂ (from Cu to B)."]}, "run_times": ["structure search with the learned potential PET-MAD and D3 (156 atoms): 378 s on 16 vCPUs (AMD EPYC).", "r²SCAN+rVV10 relaxation of a slab in our DFT code, 5 runs (48 to 156 atoms): 87 to 3,651 s each on 16 vCPUs (AMD EPYC, Intel Xeon).", "r²SCAN+rVV10 single point of a slab in our DFT code, 4 runs (108 to 156 atoms): 118 to 905 s each on 60 vCPUs (AMD EPYC, Intel Xeon).", "r²SCAN+rVV10 single point of a slab in our DFT code (48 atoms): 97 s on 16 vCPUs (AMD EPYC)."]}